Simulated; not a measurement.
{"formula": "Ba3Bi4", "space_group": "Fdd2", "property": "relaxed structure and formation energy", "method": {"name": "r²SCAN+rVV10", "program": "dft", "known_error": "On compounds with a large volume per atom in our tests, it missed measured formation enthalpies by 0.06 eV per atom and volumes by 1.7% on average."}, "notes": ["A learned potential took the relaxation's first steps, and DFT finished it. No distortion of lower symmetry was looked for, except any that an order of spins or orbitals brings, so the crystal may be unstable against one.", "The values with spin–orbit coupling rest on a further run, with no atom moved. All the others leave it out.", "The hull is built from a list of measured and predicted phases of these elements, in the same method. Most of those were relaxed by a learned potential and then loosely by DFT, which in a few left the potential's cell as it was.", "Without spin–orbit coupling, which lowers free atoms of Tl, Pb, Bi and Po, the cohesive energy is too high.", "A label such as Ba1 counts that element's sites, in the structure's order.", "The formation energy is relative to bcc Ba and rhombohedral Bi.", "Without spin–orbit coupling, the gap in r²SCAN+rVV10 of a compound of Pb, Bi or Po can be far wider than the real one, as it is in PbTe and Bi₂Te₃.", "With spin–orbit coupling a gap in r²SCAN+rVV10 is usually too narrow, so it needn't be nearer the real one than the gap without."], "caution": "Some of these results are doubtful; see the notes after them.", "structure": {"cell": {"a": 16.845, "b": 20.447, "c": 6.748}, "sites": [["Ba", "8a", 0, 0, 0], ["Ba", "16b", 0.0069, 0.1648, 0.4513], ["Bi", "16b", 0.0788, 0.3314, 0.4552], ["Bi", "16b", 0.0916, 0.4931, 0.0064]], "relaxed_in": "r²SCAN+rVV10", "before_relaxation": {"source": "a guess, made by putting other elements into another crystal's structure, and relaxing or resizing it with learned potentials", "space_group": "Fdd2", "cell": {"a": 16.899, "b": 20.567, "c": 6.792}, "sites": [["Ba", "8a", 0, 0, 0], ["Ba", "16b", 0.0067, 0.1659, 0.4499], ["Bi", "16b", 0.0817, 0.3321, 0.4559], ["Bi", "16b", 0.0915, 0.4917, 0.0086]]}}, "values": {"formation_energy_eV_per_atom": -0.975, "energy_above_hull_meV_per_atom": 21, "cohesive_energy_eV_per_atom": 3.38, "band_gap_eV": 0.29, "gap_is_direct": false, "least_direct_gap_eV": 0.44, "density_g_per_cm3": 7.13, "volume_Å3_per_atom": 41.51, "magnetic_order": "none", "formation_energy_with_spin_orbit_eV_per_atom": -0.982, "band_gap_with_spin_orbit_eV": 0.0, "dimensions_of_bonding": 3, "is_polar": true, "nearest_neighbours_Å": {"Bi–Bi": 3.03, "Ba–Bi": 3.61}, "neighbours": {"Ba1": "8 Bi at 3.61 to 3.75 Å", "Ba2": "8 Bi at 3.61 to 3.81 Å", "Bi1": "1 Bi at 3.03 Å and 6 Ba at 3.61 to 3.71 Å", "Bi2": "2 Bi at 3.03 and 3.10 Å (113° apart) and 6 Ba at 3.61 to 3.81 Å"}, "lowest_mixture_of_other_formulas": [{"formula": "Ba2Bi3", "space_group": "Immm", "share_of_atoms": 0.769, "formation_energy_eV_per_atom": -0.952, "structure_is_from": "the Materials Project"}, {"formula": "Ba11Bi10", "space_group": "Immm", "share_of_atoms": 0.231, "formation_energy_eV_per_atom": -1.142, "structure_is_by_analogy": true}], "energy_above_that_mixture_meV_per_atom": 21}, "notes_on_the_results": {"notes": ["With a gap as narrow as this crystal's, r²SCAN+rVV10 can put the wrong valley lowest, as it does in Ge.", "Another structure of this formula, one from Alexandria in space group Cmcm, lies 7 meV per atom below the crystal. That structure has a formation energy of −0.982 eV per atom and 39.2 Å³ per atom, and is listed with 14 atoms in its primitive cell. On its own mesh of k-points, that structure's gap is zero in r²SCAN+rVV10.", "The relaxed crystal is itself among the listed phases, one built by analogy with a form of Ba₃P₄.", "No moments survive from a start with parallel spins.", "The band gap is indirect, from a point near k = (0, 0.57, 0.38) to Γ. The least direct gap lies at Γ. Here k is in the reciprocal axes of the conventional cell.", "With spin–orbit coupling any gap is at most 0.05 eV."]}, "run_times": {"relaxation_and_ground_state": ["The learned potential PET-MAD, first guess at the structure, which DFT may not use (14 atoms): 16 s on 4 vCPUs (AMD EPYC).", "r²SCAN+rVV10 single point, 4 runs (14 atoms, 24 k-points): from 28 s (light settings) to 3.1 min (spin-polarised) on 4 vCPUs, summing to 5.8 min.", "r²SCAN+rVV10 relaxation, 2 runs (14 atoms): 61 s (81 k-points, 2 steps) and 91 s (45 k-points, 6 steps) on 16 vCPUs (AMD EPYC).", "r²SCAN+rVV10 single point with band energies, 3 runs (14 atoms, 45 k-points): from 42 s (bands at 15 k-points) to 96 s (bands at 45 k-points) on 16 vCPUs, summing to 3.1 min.", "r²SCAN+rVV10+SOC single point with band energies (14 atoms, 24 k-points, bands at 11 k-points): 2.8 min on 16 vCPUs (Intel Xeon).", "Together these used 2.7 vCPU-hours."]}}